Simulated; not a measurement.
{"series": "Knocking Ti, kicked with any ligands of its own, off bare TiN(100), along the normal, after a modification (2 in the cell, or 2.8 per nm²)", "what_changes": "the modifier, and with it the site", "about": "These values are gathered from the members' own records, and the series may have further members that aren't given here. A pair of members is compared in the methods that have both. The methods disagree on it if two put it in opposite orders, each by more than any stated margin, and it's otherwise too close to tell if one is within that margin. Signs are counted likewise. A percentage is null where the mean size is within the margin. Agreement between methods doesn't show that they're right.", "quantities": [{"quantity": "the least kick that takes it off, in eV", "methods_and_checks": ["Molecular dynamics in r²SCAN in VASP, on few k-points, with each threshold found to within 3%. Where surfaces are compared, each has one site, chosen for its few bonds to the host, and beside a foreign atom if any is. It needn't be the easiest site. A group's atoms all get the same velocity, and the threshold for a recoil of just one of them could be quite different. A sample was searched again in other functionals. Three thresholds in r²SCAN were checked against electron-beam damage. A threshold's largest part is the energy to free an atom, which was checked by 24 elements' cohesive energies, without zero-point or spin–orbit terms. In r²SCAN those are a mean of 0.36 eV (6%) off, and the differences between elements 0.51 eV (25%), of which 94% have the right sign. The three thresholds meet the marks that were set beforehand, and those differences miss theirs, of 20%. Neither check has a surface of this sort, so it's unchecked."], "members": [{"member": "N replaced by 2 O: TiO from atom 49, with 5 bonds to N and O", "r²SCAN": 6.66}, {"member": "N replaced by 3 Cl: Ti from atom 52, with 5 bonds to Cl and N", "r²SCAN": 9.52}, {"member": "N replaced by 3 F: Ti from atom 52, with 5 bonds to F and N", "r²SCAN": 9.04}, {"member": "N replaced by O: Ti from atom 48, with 5 bonds to N and O", "r²SCAN": 8.01}, {"member": "added Cl: TiCl from atom 42, with 5 bonds to N", "note": "Its own record lists doubts.", "r²SCAN": 8.35}, {"member": "added F: TiF from atom 53, with 5 bonds to N", "r²SCAN": 8.3}, {"member": "added H: TiH from atom 40, with 5 bonds to N", "r²SCAN": 8.64}, {"member": "added O: TiO from atom 48, with 5 bonds to N", "r²SCAN": 7.29}]}, {"quantity": "the frozen removal energy, in eV", "methods_and_checks": ["In VASP, on few k-points. The energy to take the kicked atoms far away with every atom frozen, theirs and the slab's, as single points on the r²SCAN structure. The slab and the free atoms are each neutral, and each the lowest that a few starting spins led to. The other methods start from r²SCAN's electronic states, and only rVV10 has long-range dispersion. Nothing relaxes, so it's more than a desorption energy. It can't be measured."], "members": [{"member": "N replaced by 2 O: TiO from atom 49, with 5 bonds to N and O", "r²SCAN": 6.92, "r²SCAN+rVV10": 7.25, "PBEsol": 7.38, "RPBE": 5.91}, {"member": "N replaced by 3 Cl: Ti from atom 52, with 5 bonds to Cl and N", "r²SCAN": 9.83, "r²SCAN+rVV10": 10.07, "PBEsol": 11.09, "RPBE": 9.35}, {"member": "N replaced by 3 F: Ti from atom 52, with 5 bonds to F and N", "r²SCAN": 10.69, "r²SCAN+rVV10": 10.94, "PBEsol": 11.85, "RPBE": 9.82}, {"member": "N replaced by O: Ti from atom 48, with 5 bonds to N and O", "r²SCAN": 8.21, "r²SCAN+rVV10": 8.52, "PBEsol": 9.69, "RPBE": 7.76}, {"member": "added Cl: TiCl from atom 42, with 5 bonds to N", "note": "Its own record lists doubts.", "r²SCAN": 8.09, "r²SCAN+rVV10": 8.54, "PBEsol": 9.25, "RPBE": 7.4}, {"member": "added F: TiF from atom 53, with 5 bonds to N", "r²SCAN": 8.25, "r²SCAN+rVV10": 8.6, "PBEsol": 9.22, "RPBE": 7.47}, {"member": "added H: TiH from atom 40, with 5 bonds to N", "r²SCAN": 8.51, "r²SCAN+rVV10": 8.83, "PBEsol": 9.66, "RPBE": 7.8}, {"member": "added O: TiO from atom 48, with 5 bonds to N", "r²SCAN": 7.42, "r²SCAN+rVV10": 7.74, "PBEsol": 7.95, "RPBE": 6.48}], "agreement": {"margin": 0.1, "all methods": {"on_each_member's_sign": {"agree": 8, "disagree": 0}, "on_each_pair's_order": {"agree": 24, "disagree": 0, "too_close_to_tell": 4}}, "r²SCAN+rVV10 against r²SCAN": {"on_each_member's_sign": {"agree": 8, "disagree": 0}, "on_each_pair's_order": {"agree": 25, "disagree": 0, "too_close_to_tell": 3}, "mean_difference": 0.321, "mean_absolute_difference_as_percent_of_the_mean_size": 3.8, "mean_absolute_difference_in_changes_between_members_as_percent_of_their_mean_size": 5.1}, "PBEsol against r²SCAN": {"on_each_member's_sign": {"agree": 8, "disagree": 0}, "on_each_pair's_order": {"agree": 25, "disagree": 0, "too_close_to_tell": 3}, "mean_difference": 1.02, "mean_absolute_difference_as_percent_of_the_mean_size": 12.0, "mean_absolute_difference_in_changes_between_members_as_percent_of_their_mean_size": 28.6}, "RPBE against r²SCAN": {"on_each_member's_sign": {"agree": 8, "disagree": 0}, "on_each_pair's_order": {"agree": 25, "disagree": 0, "too_close_to_tell": 3}, "mean_difference": -0.741, "mean_absolute_difference_as_percent_of_the_mean_size": 8.7, "mean_absolute_difference_in_changes_between_members_as_percent_of_their_mean_size": 17.2}}}]}